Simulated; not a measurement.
{"formula": "SrAu9Sn2", "space_group": "R-3m", "property": "Mössbauer parameters", "of": {"nucleus": "119Sn"}, "method": {"name": "r²SCAN", "program": "dft", "known_error": "In our tests its isomer shifts missed 27 measured ones by 0.12 mm/s on average, and its splittings were typically a quarter off, and too large for tin(II)."}, "notes": ["The parameters are for atoms at rest. Velocities are for the γ ray of 23.87 keV. The splitting has the sign of eQVzz, for the excited level's tabulated quadrupole moment Q of −132 mb (Stone, IAEA, INDC(NDS)-0833, 2021).", "The isomer shift is against CaSnO₃ or SnO₂, from the density at the nucleus by a straight line that is fitted to the measured shifts of 27 sites. How well it ranks similar crystals hasn't been tested.", "Spin–orbit coupling is left out, which can move the gradients at and beside Au and Sn. In our tests it moved some heavy elements' by next to nothing, and Bi's in Bi₂Se₃ by over half."], "values": {"sites": {"Sn": {"isomer_shift_mm_per_s": 2.98, "quadrupole_splitting_mm_per_s": 0.1, "Vzz_1e21_V_per_m2": -1.15, "asymmetry": 0.28, "Vzz_axis": "at 30° to its shortest bond (to Au)"}}}, "structure": {"cell": {"a": 5.685, "c": 27.405}, "sites": [["Sr", "3a", 0, 0, 0], ["Au", "3b", 0, 0, 0.5], ["Au", "6c", 0, 0, 0.3331], ["Au", "18h", 0.1665, 0.8335, 0.2503], ["Sn", "6c", 0, 0, 0.1594]], "relaxed_in": "r²SCAN", "starting_structure": "a calculated one from the Alexandria database"}, "ground_state": {"method": "r²SCAN", "program": "dft", "energy_above_hull_meV_per_atom": 74, "magnetic_order": "none"}, "notes_on_the_results": {"notes": ["At Sn, a coarser mesh of k-points changes the quadrupole splitting by 0.02 mm/s.", "By Löwdin's projections, Sn's valence shell holds 1.79 s and 2.58 p electrons, of which the p orbital along the axis of Vzz holds 0.90 electrons, and the two across it 0.84 each on average. These counts move charge from anions to cations, so they compare only between sites with like neighbours, and to about 0.03 electron. In our tests an imbalance of under 0.2 electron followed the gradient poorly. In a few test crystals an s electron was worth about +3.6 mm/s of shift, and a p electron −0.4.", "The remaining notes are on the crystal's structure and ground state.", "The crystal's relaxation began in space group C2/m with 12 atoms in the primitive cell, and ended within 0.03 Å of the higher symmetry of space group R-3m."]}, "run_times": {"this_property": ["r²SCAN single point with electric field gradients, 2 runs (12 atoms): 8 s (375 k-points) and 21 s (726 k-points) on 16 vCPUs (AMD EPYC).", "r²SCAN single point (12 atoms, 375 k-points): 21 s on 16 vCPUs (AMD EPYC).", "Together these used 13 vCPU-minutes."]}}